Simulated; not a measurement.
{"formula": "La2Au4ZnAl3", "space_group": "P-4m2", "property": "electric field gradients and quadrupole couplings", "method": {"name": "r²SCAN", "program": "dft", "known_error": "These runs use's own PAW data, which differ from the ground state's."}, "notes": ["The gradients are for atoms at rest. Vzz is the tensor's principal value of largest size. A coupling is the size of eQVzz/h, for the isotope's tabulated quadrupole moment Q (Stone, IAEA, INDC(NDS)-0833, 2021). A site's number counts its element's sites in the structure's order.", "Spin–orbit coupling is left out, which can move the gradients at and beside Au. In our tests it moved some heavy elements' by next to nothing, and Bi's in Bi₂Se₃ by over half.", "At La, Zn, Al1 and Al2, a coarser mesh of k-points may change the gradient by up to a quarter, or by 0.04 × 10²¹ V/m² where it is small."], "values": {"sites": {"La": {"Vzz_1e21_V_per_m2": 5.74, "asymmetry": 0.22, "isotope": "139La", "quadrupole_coupling_size_MHz": 28.6, "highest_NQR_line_MHz": 6.1}, "Au1": {"Vzz_1e21_V_per_m2": -9.56, "asymmetry": 0.0, "Vzz_axis": "along c", "isotope": "197Au", "quadrupole_coupling_size_MHz": 126, "highest_NQR_line_MHz": 63.2}, "Au2": {"Vzz_1e21_V_per_m2": -10.2, "asymmetry": 0.0, "Vzz_axis": "along c", "isotope": "197Au", "quadrupole_coupling_size_MHz": 135, "highest_NQR_line_MHz": 67.6}, "Au3": {"Vzz_1e21_V_per_m2": -9.84, "asymmetry": 0.54, "Vzz_axis": "at right angles to c", "isotope": "197Au", "quadrupole_coupling_size_MHz": 130, "highest_NQR_line_MHz": 68.2}, "Zn": {"Vzz_1e21_V_per_m2": 0.93, "asymmetry": 0.0, "isotope": "67Zn", "quadrupole_coupling_size_MHz": 2.73, "highest_NQR_line_MHz": 0.819}, "Al1": {"Vzz_1e21_V_per_m2": -0.55, "asymmetry": 0.0, "isotope": "27Al", "quadrupole_coupling_size_MHz": 1.96, "highest_NQR_line_MHz": 0.588}, "Al2": {"Vzz_1e21_V_per_m2": -0.16, "asymmetry": 0.51, "isotope": "27Al", "quadrupole_coupling_size_MHz": 0.572, "highest_NQR_line_MHz": 0.164}}}, "structure": {"cell": {"a": 4.471, "c": 10.401}, "sites": [["La", "2g", 0, 0.5, 0.2533], ["Au", "1a", 0, 0, 0], ["Au", "1b", 0.5, 0.5, 0], ["Au", "2g", 0, 0.5, 0.6302], ["Zn", "1c", 0.5, 0.5, 0.5], ["Al", "1d", 0, 0, 0.5], ["Al", "2g", 0, 0.5, 0.8724]], "relaxed_in": "r²SCAN", "starting_structure": "a calculated one from the Alexandria database"}, "ground_state": {"method": "r²SCAN", "program": "dft", "energy_above_hull_meV_per_atom": 7, "magnetic_order": "none"}, "notes_on_the_results": {"notes": ["By Löwdin's projections in the DFT code, Au1's d orbitals hold 9.59 electrons, and dxy + dx²−y² − (dxz + dyz)/2 − dz² is +0.01, with z along the axis of Vzz; Au2's d orbitals hold 9.59 electrons, and dxy + dx²−y² − (dxz + dyz)/2 − dz² is +0.02, with z along the axis of Vzz; Au3's d orbitals hold 9.58 electrons, and dxy + dx²−y² − (dxz + dyz)/2 − dz² is +0.03, with z along the axis of Vzz. These counts move charge from anions to cations, so they compare only between sites with like neighbours, and to about 0.03 electron. A positive imbalance makes Vzz more positive, but uneven p orbitals, which aren't counted, often outweigh it.", "The gradient at Au1, Au2 and Au3 is less sure than the known error says. Those of linear gold(I) were 11 to 38% too small, and those of square-planar gold(III) up to 1.9 mm/s off, most of all where the measured one is near zero."]}, "run_times": {"this_property": ["r²SCAN single point with electric field gradients (10 atoms, 1,960 k-points): 4.5 min on 4 vCPUs (Intel Xeon).", "r²SCAN single point with electric field gradients on a coarser k-mesh as a check (10 atoms, 864 k-points): 2.0 min on 4 vCPUs (Intel Xeon).", "r²SCAN single point (10 atoms, 432 k-points): 39 s on 4 vCPUs (AMD EPYC).", "Together these used 29 vCPU-minutes."]}}